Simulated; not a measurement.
{"formula": "Li3Cr2PaTe6", "space_group": "C2/m", "property": "band gap", "method": {"name": "HSE06, without phonons or spin–orbit coupling", "program": "dft", "known_error": "In our tests HSE06 and r²SCAN disagreed on which magnets are half-metals, as on Co₂MnSi and Co₂FeSi, and we have no test of one spin's gap against measurement."}, "notes": ["HSE06 exaggerates a metal's splitting of the spins, and can make a half-metal of one that really has no such gap, or no moments.", "The calculation keeps the crystal's symmetry, so it could miss a gap that needs orbitals or charges to order, or atoms to pair.", "The remaining notes are on the crystal's structure and ground state.", "Few compounds of Pa have been made, so a missing competing phase is likelier than usual.", "A partly filled 5f shell has several states in r²SCAN, and a calculation can end in one that is up to 0.1 eV per atom above the lowest, with another gap and another ranking of the magnetic orders. In our tests, r²SCAN's volumes for metals with moments on uranium, plutonium or americium ran from 6% too small to 15% too large.", "The ground state's moments on protactinium are the spins alone, without the orbital moments that spin–orbit coupling brings. The real moments on protactinium, and their order, may be quite different, and in many such metals they vanish.", "DFT can miss strong correlation in the 5f bands of protactinium, so the real states at the Fermi level may be quite different.", "r²SCAN+rVV10 can give a metal moments that are too large, or that the real one lacks, and can choose the wrong order.", "r²SCAN puts the magnetic metals Cr, Fe and Co too low in energy beside many of their compounds, so this crystal's energy above the hull may be too high."], "caution": "The crystal's structure or ground state is in some doubt; see the notes after the results.", "structure": {"cell": {"a": 7.132, "b": 12.335, "c": 7.309, "beta": 108.87}, "sites": [["Li", "2a", 0, 0, 0], ["Li", "4g", 0, 0.3395, 0], ["Cr", "4h", 0, 0.1674, 0.5], ["Pa", "2d", 0, 0.5, 0.5], ["Te", "4i", 0.2276, 0, 0.7413], ["Te", "8j", 0.2431, 0.1761, 0.2578]], "relaxed_in": "r²SCAN+rVV10", "starting_structure": "a calculated one from the Alexandria database"}, "values": {"band_gap_eV": 0.0, "gap_of_one_spin_eV": 2.01}, "ground_state": {"method": "r²SCAN+rVV10", "program": "dft", "energy_above_hull_meV_per_atom": 31, "band_gap_eV": 0.0, "band_gap_with_spin_orbit_eV": 0.0, "magnetic_order": "ferromagnetic", "kind_of_order_is_decided_in_this_method": false}, "notes_on_the_results": {"notes": ["It is a half-metal in HSE06: the minority spin has a gap of 2.01 eV, with the Fermi level about 1.0 eV above the gap's lower edge.", "In r²SCAN+rVV10 it is a half-metal too.", "The remaining notes are on the crystal's structure and ground state.", "The magnetic order is undecided, since the lowest states are too close to rank with confidence."]}, "run_times": {"this_property": ["HSE06 single point with band energies (12 atoms, 63 k-points, bands at 15 k-points, spin-polarised): 85 min on 16 vCPUs (Intel Xeon).", "HSE06 single point with band energies, 3 runs (12 atoms, 63 k-points, bands at 15 k-points, spin-polarised): 15 to 28 min each on 32 vCPUs (Intel Xeon), summing to 60 min.", "PBEsol+U single point, 7 runs (12 atoms, 8 k-points, spin-polarised): 21 to 57 s each on 4 vCPUs (Intel Xeon), summing to 3.6 min.", "PBEsol+U search for the lowest filling of the orbitals (12 atoms, 8 k-points, spin-polarised, light settings): 2.4 min on 4 vCPUs (Intel Xeon).", "Together these used 55 vCPU-hours."]}}